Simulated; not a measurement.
{"formula": "ScWMn4", "space_group": "F-43m", "property": "altermagnetism and spin splitting", "method": {"name": "r²SCAN", "program": "dft", "known_error": "Its classing of a given order agreed with a second analysis for all 137 antiferromagnets in our tests, so it is as sure as the calculated order and structure."}, "notes": ["The values leave out spin–orbit coupling.", "The remaining notes are on the crystal's structure and ground state.", "r²SCAN can give a metal moments that are too large, or that the real one lacks, and can choose the wrong order.", "r²SCAN's large moments on Mn made several metals' volumes over 5% too large in our tests."], "caution": "The crystal's structure or ground state is in some doubt; see the notes after the results.", "values": {"is_altermagnet": false, "largest_spin_moment_within_a_sphere_μB": 3.05, "best_other_order_less_best_altermagnet_meV_per_magnetic_atom": -26}, "structure": {"cell": {"a": 7.075}, "sites": [["Sc", "4a", 0, 0, 0], ["W", "4c", 0.25, 0.25, 0.25], ["Mn", "16e", 0.6247, 0.6247, 0.6247]], "relaxed_in": "r²SCAN", "starting_structure": "a calculated one from the Alexandria database"}, "ground_state": {"method": "r²SCAN", "program": "dft", "energy_above_hull_meV_per_atom": 162, "magnetic_order": "antiferromagnetic"}, "notes_on_the_results": {"notes": ["In the calculated order, spins are opposed in 2/3 of the Mn–Mn pairs at 2.50 Å. The real crystal's pattern can be another.", "It isn't an altermagnet, since a translation takes one spin's atoms to the other's, which makes the two spins' bands the same at every k-point. Of the orders that were searched, the best altermagnet lies 26 meV per Mn higher. That compares the best order of each sort on the structure and k-points of the search's rougher runs, and so leaves out what each gains by relaxing.", "The remaining notes are on the crystal's structure and ground state.", "In its magnetic order, a distortion strains the crystal by up to 1.6% and shifts atoms by up to 0.04 Å, which is averaged out in the structure that is given."]}}